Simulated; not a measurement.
{"formula": "Ac4N2Te2S", "space_group": "C2/m", "property": "Bader charges", "method": {"name": "r²SCAN+rVV10, with Bader's analysis of the density", "program": "our DFT code", "known_error": "In our tests on over 100 crystals, our DFT code's and VASP's mean charges of an element differed by 0.01 e in the median, and by about 0.3 e at most, in perchlorates, where our DFT code's match a calculation with all the electrons."}, "notes": ["Sites are numbered by element in the order of the structure's list, and are given only where an element's atoms differ by 0.05 e or more.", "A Bader charge is not an oxidation state: in a salt it's usually smaller, and in an alloy it also counts how the atoms share the space.", "Our own script averages the atoms' charges, and gives any maximum of the density on a bond between two like atoms of a non-metal or metalloid to those atoms.", "The values leave out spin–orbit coupling.", "The remaining notes are on the crystal's structure and ground state.", "Without spin–orbit coupling, a narrow gap in r²SCAN+rVV10 of a compound of Sb, Te, Hg or Tl can be too wide as well as too narrow."], "values": {"mean_charges_e": {"Ac": 1.96, "N": -1.84, "Te": -1.36, "S": -1.43}, "charges_of_unlike_sites_e": {"Ac1": 2.0, "Ac2": 1.91}, "mean_basin_volumes_Å3": {"Ac": 25.9, "N": 18.3, "Te": 46.5, "S": 29.2}}, "structure": {"cell": {"a": 16.313, "b": 4.311, "c": 7.91, "beta": 109.28}, "sites": [["Ac", "4i", 0.2108, 0, 0.1595], ["Ac", "4i", 0.465, 0, 0.2358], ["N", "4i", 0.3282, 0, 0.0193], ["Te", "4i", 0.1301, 0, 0.5362], ["S", "2a", 0, 0, 0]], "relaxed_in": "r²SCAN+rVV10", "starting_structure": "a calculated one from the Alexandria database"}, "ground_state": {"method": "r²SCAN+rVV10", "program": "our DFT code", "energy_above_hull_meV_per_atom": 0, "magnetic_order": "none"}, "run_times": {"this_property": ["Our DFT code, r²SCAN+rVV10 single point with Bader charges (9 atoms, 160 k-points): 57 s on 4 vCPUs (Intel Xeon)."]}}